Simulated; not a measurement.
{"formula": "C10H12MnN2O6", "space_group": "C2/c", "property": "surface energy and band edges", "of": {"face": "(0 1 0)", "termination": "2 H (out of O2H2), with 2 O (out of O2H2) at 0.14 Å and 2 H at 0.50 Å beneath it as cut"}, "method": {"name": "r²SCAN+rVV10 on a slab, with HSE06 for the band edges that are marked so", "program": "dft", "known_error": "Magnets with a gap are untested, and on ten faces of other crystals ionisation energies were on average 0.8 eV too low in r²SCAN and 0.4 eV off in HSE06, and up to 1.7 and 1.1 too low."}, "notes": ["The slab was started in the crystal's magnetic order, and no other was tried at the face.", "The band edges are the crystal's own, and leave out the face's states in the gap.", "Layers, chains or molecules can stay where the learned potential left them, with forces under the limit, so the outer atoms' moves are unsure.", "The moments are sizes, for each element's outermost atoms, however deep those lie. Each is within a sphere whose radius is about 0.4 of its atom's shortest bond, so a change in that bond at the face changes the value by that alone.", "The cut isn't flat, but goes round some atoms.", "The slab's atoms weren't shaken in DFT, so any distortion that orders the orbitals at the face may have been missed. In our tests with a U on six faces whose ions have a choice of orbitals, shaking lowered two surface energies, by 12 and 23%.", "The slab is bare and stoichiometric. A learned potential (PET-OMat) chose its cut and starting positions, from which r²SCAN+rVV10 relaxed it, with its middle held. A reconstruction may have been missed.", "The remaining notes are on the crystal's structure and ground state.", "Without a U, the gap in r²SCAN+rVV10 of a compound with moments on an open d shell can be several times too narrow.", "r²SCAN+rVV10 can choose the wrong magnetic order, or give one to a crystal that really has none."], "structure": {"cell": {"a": 12.661, "b": 9.794, "c": 8.248, "beta": 91.51}, "sites": [["N", "8f", 0.1247, 0.1904, 0.385], ["H", "8f", 0.0753, 0.387, 0.1339], ["H", "8f", 0.0891, 0.51, 0.386], ["H", "8f", 0.112, 0.0964, 0.4342], ["H", "8f", 0.213, 0.4131, 0.133], ["H", "8f", 0.2216, 0.4592, 0.4174], ["H", "8f", 0.2509, 0.1912, 0.2244], ["Mn", "4e", 0, 0.8488, 0.25], ["C", "8f", 0.116, 0.1243, 0.0938], ["C", "8f", 0.1139, 0.3034, 0.4739], ["C", "8f", 0.1439, 0.4251, 0.373], ["C", "8f", 0.1493, 0.3688, 0.201], ["C", "8f", 0.166, 0.215, 0.2243], ["O", "8f", 0.0856, 0.3071, 0.6175], ["O", "8f", 0.0906, 0.0043, 0.1334], ["O", "8f", 0.1108, 0.1712, 0.9523]], "relaxed_in": "r²SCAN+rVV10", "starting_structure": "a measured one from the Crystallography Open Database", "slab": {"atoms": 310, "thickness_A": 24.5, "surface_cell": {"a": 8.25, "b": 12.66, "gamma": 88.5}}}, "values": {"surface_energy_J_per_m2": 0.35, "ionisation_energy_eV": 5.28, "electron_affinity_eV": 2.11, "ionisation_energy_hse06_eV": 6.52, "electron_affinity_hse06_eV": 1.51, "gap_at_face_eV": 2.95, "filled_surface_states_above_valence_top_eV": 0.22, "tensile_surface_stress_averaged_over_directions_N_per_m": -0.2, "outer_atoms_move_out_from_slab_middle_A": {"H": 0.01}, "moment_within_spheres_of_topmost_atoms_μB": {"Mn": 3.98}, "their_moment_within_spheres_in_the_crystal_μB": {"Mn": 4.23}}, "ground_state": {"method": "r²SCAN+rVV10", "program": "dft", "energy_above_hull_meV_per_atom": 132, "magnetic_order": "antiferromagnetic"}, "notes_on_the_results": {"notes": ["The cut breaks 3.8 Mn–O (2.15 Å) bonds per nm², besides 3.8 H···O (1.94 Å) hydrogen bonds, for the two new faces together.", "The remaining notes are on the crystal's structure and ground state.", "Its volume ends 6% smaller than in the measured structure from which it began. The calculation leaves out thermal and zero-point expansion."]}, "run_times": {"this_property": ["The learned potential PET-OMat, first guess at the structure, which DFT may not use (62 atoms): 25 s on 4 vCPUs (AMD EPYC).", "The learned potential PET-OMat, screening and relaxations of candidate slabs, 6 runs: from 13 s (at most 96 atoms) to 17 min (at most 200 atoms, 10 faces) on 16 vCPUs (AMD EPYC), summing to 42 min.", "r²SCAN+rVV10 relaxation in a fixed cell, 6 runs (4 k-points, spin-polarised, cell with vacuum): from 60 s (124 atoms, 9 steps) to 3.9 min (186 atoms, 8 steps) on 16 vCPUs, summing to 13 min.", "r²SCAN+rVV10 single point, 12 runs (spin-polarised): from 27 s (124 atoms, 4 k-points, cell with vacuum) to 2.3 min (310 atoms, 6 k-points, cell with vacuum) on 16 vCPUs, summing to 13 min.", "r²SCAN+rVV10 single point with band energies, 5 runs (spin-polarised): from 13 s (62 atoms, 18 k-points, bands at 1 k-point) to 5.5 min (186 atoms, 9 k-points, bands at 20 k-points, cell with vacuum) on 16 vCPUs, summing to 14 min.", "HSE06 single point, 4 runs (spin-polarised): from 63 s (62 atoms, 12 k-points) to 5.4 min (186 atoms, 2 k-points, cell with vacuum) on 16 vCPUs, summing to 11 min.", "Together these used 25 vCPU-hours.", "These runs were for 3 cuts of its faces together."]}}